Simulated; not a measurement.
{"formula": "C14H11BrN2O4", "space_group": "P-1", "property": "orbital make-up of the electronic states", "method": {"name": "r²SCAN+rVV10, with Löwdin's projections of the states", "program": "our DFT code", "known_error": "In our tests on 61 crystals, our DFT code and VASP agreed within 0.05 eV on a centre and 1 point on a share nine times in ten, but another choice of orbitals often changes a share by 10 to 60% of itself, and typically moves a centre by 0.1 eV, or by 0.3 for an early metal's d and 0.7 for a metal's p."}, "notes": ["Our DFT code projects the states on free atoms' orbitals, made orthogonal by Löwdin's method, and our own script averages over energy, so counts and shares are approximate.", "A shell's centre is the mean energy of the middle 80% of its filled states, over all its element's atoms, and its marks are the means around their 10% and 90% points. Its count includes its share of the bonds, so a formally empty shell has one too.", "Energies are from the valence-band top, and states are counted down to −12 eV. A shell may have gaps between its marks, so its centre is a mean and needn't be a level. Weight in a distant band can pull a mark far out, and the centre too.", "The shares of the highest filled and the lowest empty state are means over any states that are degenerate with them. Those within 0.3 eV can differ, since a flatter band nearby can outweigh that state.", "The rest of the states lies in shells that aren't named, such as most elements' outer s, or in no orbital, as between the atoms.", "These states are calculated without spin–orbit coupling, which would split Br 4p."], "caution": "Some of these results are doubtful; see the notes after them.", "structure": {"cell": {"a": 5.999, "b": 7.595, "c": 14.105, "alpha": 91.1, "beta": 85.85, "gamma": 78.97}, "sites": [["C", "2i", 0.0167, 0.0899, 0.1087], ["C", "2i", 0.0409, 0.3569, 0.3444], ["C", "2i", 0.0535, 0.4318, 0.2559], ["C", "2i", 0.1097, 0.0399, 0.7162], ["C", "2i", 0.1148, 0.9093, 0.2446], ["C", "2i", 0.1366, 0.4593, 0.7767], ["C", "2i", 0.1676, 0.6135, 0.601], ["C", "2i", 0.1765, 0.9772, 0.1573], ["C", "2i", 0.2073, 0.869, 0.8525], ["C", "2i", 0.2327, 0.1833, 0.4628], ["C", "2i", 0.2727, 0.9304, 0.7646], ["C", "2i", 0.276, 0.7851, 0.2997], ["C", "2i", 0.3477, 0.42, 0.721], ["C", "2i", 0.3566, 0.5036, 0.6337], ["H", "2i", 0.0663, 0.1457, 0.042], ["H", "2i", 0.1418, 0.0715, 0.4638], ["H", "2i", 0.1554, 0.0906, 0.6477], ["H", "2i", 0.1543, 0.285, 0.5172], ["H", "2i", 0.1851, 0.6752, 0.5329], ["H", "2i", 0.2117, 0.4058, 0.2115], ["H", "2i", 0.3505, 0.9469, 0.1258], ["H", "2i", 0.4105, 0.1355, 0.476], ["H", "2i", 0.447, 0.892, 0.7343], ["H", "2i", 0.4878, 0.7236, 0.1777], ["H", "2i", 0.5169, 0.481, 0.5912], ["O", "2i", 0.0872, 0.5745, 0.0877], ["O", "2i", 0.2373, 0.258, 0.3709], ["O", "2i", 0.2371, 0.7664, 0.3853], ["O", "2i", 0.2649, 0.292, 0.9055], ["N", "2i", 0.1023, 0.3883, 0.8705], ["N", "2i", 0.4656, 0.6944, 0.2472], ["Br", "2i", 0.4306, 0.7264, 0.9214]], "relaxed_in": "r²SCAN+rVV10", "starting_structure": "a measured one from the Crystallography Open Database"}, "values": {"filled_shells": {"C 2p": {"electrons_per_atom": 2.7, "centre_eV": -5.28, "lower_mark_eV": -9.7, "upper_mark_eV": -1.4}, "H 1s": {"electrons_per_atom": 0.7, "centre_eV": -6.1, "lower_mark_eV": -10.1, "upper_mark_eV": -3.4}, "O 2p": {"electrons_per_atom": 4.4, "centre_eV": -4.04, "lower_mark_eV": -8.5, "upper_mark_eV": -1.3}, "N 2p": {"electrons_per_atom": 2.8, "centre_eV": -7.05, "lower_mark_eV": -10.3, "upper_mark_eV": -1.7}, "Br 4p": {"electrons_per_atom": 5.0, "centre_eV": -2.47, "lower_mark_eV": -5.6, "upper_mark_eV": -1.0}}, "shares_within_0.3_eV_of_the_valence_band_top_percent": {"C 2p": 57, "O 2p": 24, "N 2p": 12, "Br 4p": 3, "H 1s": 2, "the rest": 1}, "shares_within_0.3_eV_of_the_conduction_band_bottom_percent": {"O 2p": 41, "C 2p": 31, "N 2p": 25, "the rest": 3}, "shares_of_the_highest_filled_state_percent": {"C 2p": 57, "O 2p": 23, "N 2p": 12, "Br 4p": 5, "H 1s": 2, "the rest": 1}, "shares_of_the_lowest_empty_state_percent": {"O 2p": 41, "C 2p": 30, "N 2p": 25, "the rest": 3}}, "ground_state": {"method": "r²SCAN+rVV10", "program": "our DFT code", "energy_above_hull_meV_per_atom": 369, "magnetic_order": "none"}, "notes_on_the_results": {"notes": ["What a shell has below the lowest energy that is counted, as in the 2s bands of N, O and F, is left out, so its count can be short. That limit may run through a band here, so the marks and centres of H 1s and N 2p may depend on it.", "The remaining notes are on the crystal's structure and ground state.", "In our tests on crystals of molecules, so narrow a gap in r²SCAN+rVV10 was typically 25 to 40% narrower than HSE06's, which may itself be too narrow."]}, "run_times": {"this_property": ["Our DFT code, r²SCAN+rVV10 single point with density of states (64 atoms, 60 k-points, 320-point k-mesh for the density of states): 4.6 min on 16 vCPUs (Intel Xeon)."]}}